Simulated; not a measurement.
{"material": "TiN on InAlP₂(001)", "family": "semiconductors under one contact", "design": {"semiconductor": "InAlP2", "face": "(001)", "contact": "TiN"}, "name": "TiN on InAlP₂(001)", "semiconductor": "InAlP2", "semiconductor_face": "(001)", "contact": "TiN", "contact_structure": "rock salt", "contact_space_group": "Fm-3m", "spin": "none, so any magnetic order is left out", "terminating_element": null, "segregated_element": null, "method": "Periodic cells of alternating semiconductor and contact, each with two interfaces and its own orientation of the contact, which takes the strain. The learned potential PET-MAD chose each cell's endings and arrangement. Our DFT code then relaxed all but the semiconductor's middle in r²SCAN (PAW, 480 eV). A barrier joins r²SCAN's Fermi level to the bulk's HSE06 band edges through the electrostatic potential in that middle, with spin–orbit coupling in the valence edge. It and the interface energy are means of the cell's two interfaces. The interface energy is against the bulk semiconductor and the strained contact, whose strain energy is the learned potential's, at the chemical potentials given, which are in the middle of any range that is left free, and against the pure element for any added atoms. That with no reservoir has each cell at the potentials that favour it least, of those that the two crystals allow with the difference between the two mixed elements held as given. A relaxation has settled once its forces are under 0.12 eV/Å and the next step promises under 0.03 eV, or once they are under 0.35 eV/Å and two steps have gained under 0.03 eV.", "check_against_measurements": {"summary": "The calculated electron barriers were compared with 84 published values, for cleanly laid metals and a few silicides on 16 semiconductors, and their difference between two semiconductors under one contact was 0.42 eV off (root mean square), or 0.38 eV without two partly finished cases. Diamond, SiC, GaN and ZnO were then set aside, as their barriers had been 0.6 to 1.2 eV off in separate checks of changing the contact, and on the other eleven it was 0.30 eV off, against 0.58 eV for predicting none, with barriers that were 0.16 eV too low on average, and nearly 0.4 eV on ZnS, ZnTe and CdTe. The difference between two contacts on one III–V crystal was worse than predicting none, and so was that between two nitrides or other such compounds on Si or Ge. On Ge, counting a later comparison, six of the seven contacts that were calculated under 0.35 eV measure 0.49 to 0.60. The ordered alloys, InAs, GaSb, AlSb, AlP, BP, BAs, BeTe, CdSe, the polar faces of CdS, compound contacts on any of these but Si and Ge, hole barriers, interface energies and the effect of changing the face are unchecked.", "properties": {"electron barrier": {"bar": "missed, with an error in a change of 0.42 eV, against a bar of 0.40 and 1.50 for predicting no change, once two partly finished cases are counted", "least_change_taken_as_resolved": "0.45 eV"}}, "failed": {"a barrier's change between two contacts on one III–V crystal": "an error in a change of 0.22 eV, against a bar of 0.40 and 0.17 for predicting no change", "a barrier's change between two nitrides or other such compounds on Si or Ge": "an error in a change of 0.36 eV, against a bar of 0.40 and 0.26 for predicting no change"}}, "notes": ["with one cell, the barrier is that of the arrangement found, and another search could give a different one", "every interface is clean and at 0 K; the search lets the outer 3 to 4 Å of each crystal mix, which for a reactive metal can take up most or all of the contact, as that may be only 11 Å thick", "the search is short and can miss the lowest arrangement, and the barriers have no image lowering or band bending", "the k-mesh is shifted to leave out the zone's centre, so states at a band's very edge aren't sampled; a negative barrier means that the Fermi level lies in the band, and its size is rough", "VASP supplied the band edges' small steps from the k-mesh to the true extrema, and the spin–orbit shift", "the two mixed elements' chemical potentials differ as the energies of formation of InP and AlP do, or as nearly as the contact allows", "InAlP₂ is an ordered crystal, which stands for the alloy with equal parts"], "caution": "Some of these results are doubtful; see the notes after them.", "electron_barrier_eV": 1.37, "hole_barrier_eV": 0.87, "hse06_band_gap_eV": 2.23, "interface_energy_J_per_m2": 1.63, "interface_energy_with_no_reservoir_J_per_m2": 2.0, "values_are": "means over the cells", "cells_without_a_result": 0, "barrier_standard_error_eV": 0.14, "barrier_standard_error_is": "from the 0.14 eV by which such a contact's cells usually scatter", "chemical_potentials_against_the_elements_eV": {"In": -0.36, "Al": -1.1, "P": -0.36, "Ti": -1.95, "N": -1.95}, "cells": [{"contact_face": "(100)", "contact_strains_percent": [-0.1, -0.1], "area_angstrom2": 80.5, "formula": "Al20In20N62P45Ti63", "electron_barrier_eV": 1.37, "hole_barrier_eV": 0.87, "interface_energy_J_per_m2": 1.63, "rough_electron_barriers_at_the_semiconductors_upper_and_lower_faces_from_the_field_in_its_middle_eV": [1.27, 1.46], "k_mesh": [4, 4, 1], "largest_force_eV_per_angstrom": 0.051, "relaxation_settled": true, "thickest_mixed_layer_angstrom": 0.0, "contact_atoms": 125, "contact_atoms_over_3.6_angstrom_from_the_semiconductors": 93, "structure_from_the_learned_potential": {"lattice_angstrom": [[4.012, 8.024, 0.0], [-8.024, 4.012, 0.0], [-1.913, 5.903, 40.505]], "species": ["N", "N", "Ti", "N", "N", "Ti", "N", "Ti", "N", "N", "Ti", "N", "Ti", "Ti", "Ti", "Ti", "Ti", "N", "Ti", "Ti", "Ti", "Ti", "Ti", "N", "N", "N", "Ti", "Ti", "N", "N", "N", "N", "Ti", "N", "Ti", "P", "P", "P", "P", "P", "In", "In", "In", "In", "In", "P", "P", "P", "P", "P", "Al", "Al", "Al", "Al", "Al", "P", "P", "P", "P", "P", "In", "In", "In", "In", "In", "P", "P", "P", "P", "P", "Al", "Al", "Al", "Al", "Al", "P", "P", "P", "P", "P", "In", "In", "In", "In", "In", "P", "P", "P", "P", "P", "Al", "Al", "Al", "Al", "Al", "P", "P", "P", "P", "P", "In", "In", "In", "In", "In", "P", "P", "P", "P", "P", "Al", "Al", "Al", "Al", "Al", "P", "P", "P", "P", "P", "N", "Ti", "Ti", "Ti", "Ti", "N", "N", "Ti", "Ti", "N", "N", "N", "N", "N", "N", "Ti", "Ti", "Ti", "Ti", "Ti", "Ti", "Ti", "Ti", "Ti", "Ti", "Ti", "Ti", "N", "N", "N", "N", "N", "N", "N", "N", "N", "N", "N", "N", "N", "N", "N", "N", "N", "N", "Ti", "Ti", "Ti", "Ti", "Ti", "Ti", "Ti", "Ti", "Ti", "N", "N", "N", "N", "N", "N", "N", "N", "N", "Ti", "Ti", "Ti", "Ti", "Ti", "Ti", "Ti", "Ti", "Ti", "N", "N", "N", "N", "N", "N", "N", "N", "N", "Ti", "Ti", "Ti", "Ti", "Ti", "Ti", "Ti", "Ti", "Ti"], "cartesian_positions_angstrom": [[-6.106, 6.105, -15.954], [0.582, 6.113, -15.943], [-2.758, 2.743, -15.996], [-3.426, 4.766, -15.942], [-0.76, 3.435, -15.932], [1.262, 4.108, -15.993], [-3.426, 11.462, -15.927], [-4.084, 6.8, -15.994], [-4.768, 8.78, -15.929], [-2.085, 7.456, -15.92], [-5.434, 4.088, -15.974], [-0.754, 10.114, -15.912], [-1.44, 5.454, -15.965], [-0.12, 1.415, -15.963], [-2.781, 9.451, -15.96], [2.607, 6.783, -15.958], [-0.075, 8.132, -15.935], [1.918, 8.776, -15.883], [0.57, 6.103, -13.962], [-6.106, 6.101, -13.953], [-3.461, 4.874, -13.946], [-0.662, 3.464, -13.936], [-0.852, 10.088, -13.905], [-4.103, 6.762, -13.881], [-5.432, 4.128, -13.879], [-0.062, 1.442, -13.868], [-4.79, 8.755, -13.82], [-3.391, 11.492, -13.806], [1.229, 4.104, -13.833], [2.6, 6.718, -13.826], [-2.777, 9.476, -13.823], [-1.406, 5.474, -13.817], [-2.09, 7.457, -13.785], [-0.09, 8.08, -13.783], [1.973, 8.644, -13.725], [-2.772, 2.808, -12.847], [-4.92, 8.055, -11.269], [-7.133, 3.986, -11.256], [-2.69, 7.744, -11.175], [2.684, 8.254, -11.12], [-6.023, 6.024, -9.912], [-1.932, 2.519, -9.885], [-2.101, 5.526, -9.842], [-2.189, 9.952, -9.844], [2.198, 6.07, -9.801], [-0.027, 10.044, -8.45], [0.026, 6.018, -8.431], [0.04, 2.126, -8.258], [-4.07, 5.925, -8.242], [-3.993, 10.029, -8.075], [0.008, 8.033, -7.118], [-4.061, 3.946, -6.99], [0.043, 4.09, -6.984], [0.001, 0.081, -6.964], [-4.006, 7.96, -6.946], [-6.029, 4.009, -5.659], [2.016, 4.016, -5.656], [1.974, 8.043, -5.72], [-2.009, 4.012, -5.715], [-1.958, 8.006, -5.716], [-2.006, 10.03, -4.14], [-6.018, 6.018, -4.14], [2.006, 6.018, -4.14], [-2.006, 2.006, -4.14], [-2.006, 6.018, -4.14], [0.0, 10.03, -2.588], [-4.012, 6.018, -2.588], [-4.012, 10.03, -2.588], [0.0, 2.006, -2.588], [0.0, 6.018, -2.588], [-4.012, 4.012, -1.294], [-4.012, 8.024, -1.294], [0.0, 0.0, -1.294], [0.0, 4.012, -1.294], [0.0, 8.024, -1.294], [-6.018, 4.012, 0.0], [2.006, 4.012, 0.0], [2.006, 8.024, 0.0], [-2.006, 4.012, 0.0], [-2.006, 8.024, 0.0], [-2.006, 10.03, 1.552], [-6.018, 6.018, 1.552], [2.006, 6.018, 1.552], [-2.006, 2.006, 1.552], [-2.006, 6.018, 1.552], [0.0, 10.03, 3.104], [-4.012, 6.018, 3.104], [-4.012, 10.03, 3.104], [0.0, 2.006, 3.104], [0.0, 6.018, 3.104], [-4.012, 4.012, 4.398], [-4.012, 8.024, 4.398], [0.0, 0.0, 4.398], [0.0, 4.012, 4.398], [0.0, 8.024, 4.398], [-5.992, 4.046, 5.713], [1.981, 3.967, 5.715], [2.006, 8.025, 5.659], [-2.005, 4.006, 5.71], [-2.006, 8.008, 5.66], [-1.86, 10.013, 7.202], [1.855, 6.024, 7.205], [-1.865, 1.973, 7.246], [-2.149, 6.038, 7.248], [-6.019, 6.012, 7.367], [-4.013, 10.02, 8.499], [-3.837, 1.955, 8.777], [-0.178, 6.046, 8.783], [-4.039, 6.087, 8.98], [0.025, 1.916, 8.978], [-4.032, 8.288, 10.07], [-3.995, 11.748, 10.072], [-3.89, 3.946, 10.141], [-0.127, 4.049, 10.144], [0.0, 8.014, 10.17], [-5.93, 3.301, 11.26], [1.916, 4.689, 11.261], [-2.041, 9.041, 11.354], [2.04, 6.972, 11.352], [-2.01, 3.992, 11.563], [-6.015, 5.994, 13.893], [-1.365, 5.3, 13.893], [-2.643, 2.676, 13.896], [-5.386, 3.968, 13.916], [1.38, 4.007, 13.916], [-2.008, 7.282, 13.945], [2.014, 8.718, 13.945], [-2.649, 9.297, 13.925], [2.654, 6.7, 13.924], [-0.629, 10.008, 13.958], [0.634, 5.99, 13.958], [-3.385, 11.33, 13.966], [-4.634, 8.678, 13.967], [-3.412, 4.673, 13.997], [-0.596, 3.302, 13.997], [0.003, 7.998, 14.031], [0.007, 1.324, 14.076], [-4.012, 6.647, 14.078], [-0.659, 10.021, 16.063], [0.662, 5.977, 16.065], [-3.348, 11.313, 16.073], [-4.672, 8.696, 16.074], [-6.016, 5.993, 16.078], [-1.995, 7.316, 16.078], [1.998, 8.681, 16.077], [-0.654, 3.34, 16.082], [-3.353, 4.634, 16.084], [-1.344, 5.312, 16.025], [-2.66, 2.66, 16.024], [-5.362, 3.981, 16.029], [1.358, 3.992, 16.029], [2.662, 6.669, 16.03], [-2.656, 9.327, 16.031], [0.003, 7.997, 16.036], [0.006, 1.309, 16.055], [-4.012, 6.662, 16.057], [-4.675, 8.668, 18.207], [-2.002, 7.328, 18.202], [0.672, 5.992, 18.196], [-6.013, 5.993, 18.203], [-3.342, 4.655, 18.204], [-0.662, 3.318, 18.203], [-3.341, 11.339, 18.2], [-0.664, 10.004, 18.195], [2.01, 8.668, 18.199], [-5.35, 3.984, 18.161], [-2.672, 2.654, 18.165], [0.005, 1.313, 18.158], [-2.671, 9.338, 18.16], [0.002, 7.999, 18.15], [2.676, 6.66, 18.159], [-4.011, 6.663, 18.158], [-1.335, 5.322, 18.168], [1.344, 3.992, 18.161], [-4.008, 6.661, 20.316], [-1.332, 5.324, 20.308], [1.344, 3.986, 20.316], [-5.344, 3.988, 20.31], [-2.669, 2.649, 20.306], [0.007, 1.313, 20.307], [-2.669, 9.334, 20.311], [0.005, 7.998, 20.3], [2.679, 6.66, 20.309], [-0.666, 10.006, 20.302], [2.011, 8.669, 20.306], [-3.339, 11.344, 20.307], [-2.002, 7.33, 20.309], [0.671, 5.993, 20.302], [-4.676, 8.669, 20.321], [-3.339, 4.658, 20.307], [-0.664, 3.321, 20.306], [-6.014, 5.994, 20.311], [-3.337, 4.654, 22.419], [-0.662, 3.319, 22.418], [-6.011, 5.994, 22.431], [-0.663, 10.006, 22.405], [2.013, 8.668, 22.404], [-3.337, 11.343, 22.418], [-2.002, 7.329, 22.418], [0.676, 5.991, 22.411], [-4.675, 8.665, 22.437], [0.004, 8.002, 22.447], [2.682, 6.666, 22.462], [-2.67, 9.338, 22.468], [-1.336, 5.325, 22.45], [1.34, 3.985, 22.478], [-4.005, 6.658, 22.477], [-2.667, 2.652, 22.453], [0.004, 1.317, 22.455], [-5.344, 3.99, 22.462]]}, "structure_relaxed_in_r2scan": {"lattice_angstrom": [[4.012, 8.024, 0.0], [-8.024, 4.012, 0.0], [-1.912, 5.908, 40.445]], "species": ["N", "N", "Ti", "N", "N", "Ti", "N", "Ti", "N", "N", "Ti", "N", "Ti", "Ti", "Ti", "Ti", "Ti", "N", "Ti", "Ti", "Ti", "Ti", "Ti", "N", "N", "N", "Ti", "Ti", "N", "N", "N", "N", "Ti", "N", "Ti", "P", "P", "P", "P", "P", "In", "In", "In", "In", "In", "P", "P", "P", "P", "P", "Al", "Al", "Al", "Al", "Al", "P", "P", "P", "P", "P", "In", "In", "In", "In", "In", "P", "P", "P", "P", "P", "Al", "Al", "Al", "Al", "Al", "P", "P", "P", "P", "P", "In", "In", "In", "In", "In", "P", "P", "P", "P", "P", "Al", "Al", "Al", "Al", "Al", "P", "P", "P", "P", "P", "In", "In", "In", "In", "In", "P", "P", "P", "P", "P", "Al", "Al", "Al", "Al", "Al", "P", "P", "P", "P", "P", "N", "Ti", "Ti", "Ti", "Ti", "N", "N", "Ti", "Ti", "N", "N", "N", "N", "N", "N", "Ti", "Ti", "Ti", "Ti", "Ti", "Ti", "Ti", "Ti", "Ti", "Ti", "Ti", "Ti", "N", "N", "N", "N", "N", "N", "N", "N", "N", "N", "N", "N", "N", "N", "N", "N", "N", "N", "Ti", "Ti", "Ti", "Ti", "Ti", "Ti", "Ti", "Ti", "Ti", "N", "N", "N", "N", "N", "N", "N", "N", "N", "Ti", "Ti", "Ti", "Ti", "Ti", "Ti", "Ti", "Ti", "Ti", "N", "N", "N", "N", "N", "N", "N", "N", "N", "Ti", "Ti", "Ti", "Ti", "Ti", "Ti", "Ti", "Ti", "Ti"], "cartesian_positions_angstrom": [[-6.108, 6.105, -15.918], [0.578, 6.106, -15.922], [-2.748, 2.738, -16.017], [-3.442, 4.765, -15.924], [-0.756, 3.434, -15.914], [1.242, 4.101, -15.976], [-3.427, 11.453, -15.92], [-4.066, 6.793, -15.992], [-4.782, 8.782, -15.929], [-2.091, 7.454, -15.912], [-5.45, 4.077, -15.968], [-0.756, 10.116, -15.895], [-1.452, 5.454, -15.97], [-0.129, 1.397, -15.97], [-2.778, 9.45, -15.958], [2.612, 6.8, -15.952], [-0.089, 8.128, -15.954], [1.909, 8.773, -15.882], [0.546, 6.107, -13.948], [-6.112, 6.095, -13.928], [-3.464, 4.862, -13.927], [-0.68, 3.459, -13.906], [-0.841, 10.078, -13.882], [-4.103, 6.753, -13.893], [-5.421, 4.114, -13.891], [-0.078, 1.446, -13.879], [-4.81, 8.768, -13.81], [-3.377, 11.48, -13.773], [1.215, 4.104, -13.836], [2.584, 6.717, -13.833], [-2.767, 9.477, -13.831], [-1.421, 5.461, -13.832], [-2.104, 7.448, -13.777], [-0.094, 8.089, -13.798], [1.99, 8.648, -13.724], [-2.776, 2.813, -12.712], [-4.928, 8.035, -11.285], [-7.112, 3.973, -11.258], [-2.708, 7.722, -11.187], [2.717, 8.256, -11.134], [-6.026, 6.017, -9.898], [-1.957, 2.522, -9.904], [-2.08, 5.537, -9.799], [-2.176, 9.923, -9.837], [2.209, 6.071, -9.806], [-0.027, 10.038, -8.441], [0.05, 6.022, -8.415], [0.024, 2.121, -8.277], [-4.074, 5.924, -8.244], [-3.988, 10.025, -8.087], [0.013, 8.035, -7.102], [-4.061, 3.94, -6.988], [0.043, 4.082, -6.987], [-0.001, 0.08, -6.97], [-4.006, 7.959, -6.944], [-6.033, 4.01, -5.664], [2.015, 4.015, -5.659], [1.98, 8.042, -5.717], [-2.008, 4.012, -5.717], [-1.962, 8.006, -5.715], [-2.006, 10.03, -4.14], [-6.018, 6.018, -4.14], [2.006, 6.018, -4.14], [-2.006, 2.006, -4.14], [-2.006, 6.018, -4.14], [0.0, 10.03, -2.588], [-4.012, 6.018, -2.588], [-4.012, 10.03, -2.588], [0.0, 2.006, -2.588], [0.0, 6.018, -2.588], [-4.012, 4.012, -1.294], [-4.012, 8.024, -1.294], [0.0, 0.0, -1.294], [0.0, 4.012, -1.294], [0.0, 8.024, -1.294], [-6.018, 4.012, 0.0], [2.006, 4.012, 0.0], [2.006, 8.024, 0.0], [-2.006, 4.012, 0.0], [-2.006, 8.024, 0.0], [-2.006, 10.03, 1.552], [-6.018, 6.018, 1.552], [2.006, 6.018, 1.552], [-2.006, 2.006, 1.552], [-2.006, 6.018, 1.552], [0.0, 10.03, 3.104], [-4.012, 6.018, 3.104], [-4.012, 10.03, 3.104], [0.0, 2.006, 3.104], [0.0, 6.018, 3.104], [-4.012, 4.012, 4.398], [-4.012, 8.024, 4.398], [0.0, 0.0, 4.398], [0.0, 4.012, 4.398], [0.0, 8.024, 4.398], [-5.994, 4.046, 5.725], [1.982, 3.972, 5.725], [2.006, 8.029, 5.676], [-2.006, 4.009, 5.726], [-2.006, 8.013, 5.677], [-1.867, 10.018, 7.214], [1.867, 6.022, 7.213], [-1.874, 1.976, 7.264], [-2.138, 6.04, 7.264], [-6.018, 6.014, 7.368], [-4.012, 10.023, 8.534], [-3.853, 1.962, 8.801], [-0.159, 6.046, 8.8], [-4.041, 6.086, 8.994], [0.029, 1.922, 8.993], [-4.034, 8.276, 10.086], [-3.99, 11.768, 10.088], [-3.893, 3.954, 10.16], [-0.119, 4.053, 10.158], [0.001, 8.015, 10.174], [-5.926, 3.288, 11.29], [1.914, 4.711, 11.288], [-2.027, 9.037, 11.363], [2.028, 6.985, 11.366], [-2.005, 3.998, 11.581], [-6.014, 5.991, 13.876], [-1.362, 5.302, 13.868], [-2.643, 2.672, 13.879], [-5.386, 3.95, 13.888], [1.38, 4.025, 13.891], [-2.012, 7.279, 13.94], [2.02, 8.721, 13.944], [-2.666, 9.278, 13.9], [2.674, 6.719, 13.9], [-0.629, 10.008, 13.96], [0.633, 5.992, 13.959], [-3.384, 11.343, 13.977], [-4.632, 8.668, 13.972], [-3.407, 4.665, 14.011], [-0.6, 3.306, 14.007], [0.001, 7.996, 13.999], [0.016, 1.338, 14.048], [-4.019, 6.636, 14.05], [-0.67, 10.039, 16.06], [0.674, 5.956, 16.056], [-3.335, 11.295, 16.063], [-4.682, 8.712, 16.057], [-6.017, 5.992, 16.062], [-1.99, 7.321, 16.058], [1.999, 8.679, 16.057], [-0.659, 3.362, 16.066], [-3.343, 4.614, 16.069], [-1.345, 5.328, 16.004], [-2.66, 2.647, 16.0], [-5.362, 3.993, 16.017], [1.355, 3.981, 16.015], [2.667, 6.679, 16.015], [-2.662, 9.318, 16.016], [0.003, 7.996, 16.008], [0.005, 1.315, 16.027], [-4.008, 6.657, 16.025], [-4.674, 8.666, 18.18], [-2.007, 7.327, 18.168], [0.67, 5.998, 18.163], [-6.013, 5.994, 18.172], [-3.344, 4.659, 18.169], [-0.661, 3.315, 18.167], [-3.345, 11.343, 18.17], [-0.664, 9.997, 18.165], [2.011, 8.67, 18.169], [-5.353, 3.976, 18.164], [-2.668, 2.662, 18.169], [0.012, 1.315, 18.158], [-2.671, 9.34, 18.165], [0.0, 7.997, 18.14], [2.677, 6.658, 18.161], [-4.015, 6.659, 18.154], [-1.336, 5.314, 18.185], [1.344, 3.998, 18.158], [-4.008, 6.662, 20.271], [-1.334, 5.323, 20.272], [1.34, 3.989, 20.279], [-5.345, 3.985, 20.281], [-2.669, 2.653, 20.274], [0.003, 1.311, 20.266], [-2.676, 9.338, 20.277], [0.003, 7.999, 20.268], [2.682, 6.659, 20.276], [-0.658, 9.997, 20.269], [1.999, 8.665, 20.278], [-3.34, 11.35, 20.277], [-1.995, 7.332, 20.284], [0.671, 6.002, 20.273], [-4.682, 8.658, 20.297], [-3.348, 4.661, 20.274], [-0.657, 3.317, 20.277], [-6.013, 5.996, 20.287], [-3.341, 4.651, 22.383], [-0.669, 3.325, 22.381], [-6.013, 5.994, 22.39], [-0.666, 10.011, 22.373], [2.005, 8.671, 22.37], [-3.338, 11.349, 22.383], [-1.998, 7.331, 22.384], [0.672, 5.994, 22.378], [-4.682, 8.665, 22.4], [-0.0, 8.01, 22.393], [2.686, 6.673, 22.396], [-2.668, 9.338, 22.395], [-1.339, 5.324, 22.366], [1.331, 3.981, 22.404], [-3.995, 6.653, 22.398], [-2.67, 2.649, 22.398], [-0.008, 1.32, 22.381], [-5.346, 3.985, 22.396]]}}], "notes_on_the_results": {"notes": ["in cell 1 the two interfaces together are rich in the semiconductor's anions, as the search could choose among a face's endings and add atoms; a real contact with fewer to draw on could have another barrier", "the search could add or remove atoms at the chemical potentials given, as if from a reservoir, and the interface energy includes what that gained; had the two crystals been their only source, with pure elements left over or the alloy's proportions shifted, the same cells would give 2.00 J/m², or less if those elements reacted in turn", "along (001) this ordered alloy is a stack of pure planes, and the search tried only three of each face's four endings, so which parent compound's layer meets the contact, and a surplus of up to a plane, may come from that limit or from only a slight preference"]}, "run_times": ["structure search with the learned potential PET-MAD, 6 runs (116 to 234 atoms): 672 to 1,435 s each on 16 vCPUs (AMD EPYC).", "r²SCAN relaxation in our DFT code (210 atoms): 284 s on 16 vCPUs (AMD EPYC).", "r²SCAN single point in our DFT code (210 atoms): 629 s on 60 vCPUs (Intel Xeon)."]}